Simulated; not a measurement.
{"formula": "Sr2TiPd3Sb4", "space_group": "P-4m2", "property": "electric field gradients and quadrupole couplings", "method": {"name": "r²SCAN", "program": "our DFT code", "known_error": "In our tests on 74 crystals, none a known magnet or with a U, 83 quadrupole couplings lay typically 10% from the measured ones, but small ones can be far off, and in four salts with nearly degenerate d orbitals Fe's Mössbauer splittings were mostly 1.6 to 3 times too large."}, "notes": ["The gradients are for atoms at rest. Vzz is the tensor's principal value of largest size. A coupling is the size of eQVzz/h, for the isotope's tabulated quadrupole moment Q (Stone, IAEA, INDC(NDS)-0833, 2021). A site's number counts its element's sites in the structure's order.", "Spin–orbit coupling is left out, which can move the gradients at and beside Sb. In our tests it moved some heavy elements' by next to nothing, and Bi's in Bi₂Se₃ by over half.", "The gradients are those of the magnetic state, whose order, uneven filling of the orbitals or slight distortion can give a site a gradient or an asymmetry that the structure's symmetry forbids. Where it makes a site's atoms differ, the largest is given. An NQR line leaves out the hyperfine field of that order, which would split it.", "The remaining notes are on the crystal's structure and ground state.", "r²SCAN can give a metal moments that are too large, or that the real one lacks, and can choose the wrong order."], "caution": "Some of these results are doubtful; see the notes after them.", "values": {"sites": {"Sr": {"Vzz_1e21_V_per_m2": 1.35, "asymmetry": 0.48, "isotope": "87Sr", "quadrupole_coupling_size_MHz": 9.96, "highest_NQR_line_MHz": 1.63}, "Ti": {"Vzz_1e21_V_per_m2": 0.22, "asymmetry": 0.0, "isotope": "49Ti", "quadrupole_coupling_size_MHz": 1.34, "highest_NQR_line_MHz": 0.286}, "Pd1": {"Vzz_1e21_V_per_m2": 2.46, "asymmetry": 0.0, "isotope": "105Pd", "quadrupole_coupling_size_MHz": 39.3, "highest_NQR_line_MHz": 11.8}, "Pd2": {"Vzz_1e21_V_per_m2": -3.97, "asymmetry": 0.01, "isotope": "105Pd", "quadrupole_coupling_size_MHz": 63.4, "highest_NQR_line_MHz": 19.0}, "Sb1": {"Vzz_1e21_V_per_m2": -23.0, "asymmetry": 0.0, "Vzz_axis": "along c", "isotope": "121Sb", "quadrupole_coupling_size_MHz": 303, "highest_NQR_line_MHz": 90.8}, "Sb2": {"Vzz_1e21_V_per_m2": -25.0, "asymmetry": 0.0, "Vzz_axis": "along c", "isotope": "121Sb", "quadrupole_coupling_size_MHz": 328, "highest_NQR_line_MHz": 98.4}, "Sb3": {"Vzz_1e21_V_per_m2": 12.0, "asymmetry": 0.96, "Vzz_axis": "at right angles to c", "isotope": "121Sb", "quadrupole_coupling_size_MHz": 158, "highest_NQR_line_MHz": 42.0}}}, "structure": {"cell": {"a": 4.567, "c": 11.431}, "sites": [["Sr", "2g", 0, 0.5, 0.2577], ["Ti", "1a", 0, 0, 0], ["Pd", "1b", 0.5, 0.5, 0], ["Pd", "2g", 0, 0.5, 0.6304], ["Sb", "1c", 0.5, 0.5, 0.5], ["Sb", "1d", 0, 0, 0.5], ["Sb", "2g", 0, 0.5, 0.8663]], "relaxed_in": "r²SCAN", "starting_structure": "a calculated one from the Alexandria database"}, "ground_state": {"method": "r²SCAN", "program": "our DFT code", "energy_above_hull_meV_per_atom": 27, "magnetic_order": "antiferromagnetic", "kind_of_order_is_decided_in_this_method": false}, "notes_on_the_results": {"notes": ["By Löwdin's projections, Sb1's p orbital along the axis of Vzz holds 1.32 electrons, and the two across it 1.04 each on average; Sb2's p orbital along the axis of Vzz holds 1.32 electrons, and the two across it 1.03 each on average; Sb3's p orbital along the axis of Vzz holds 1.24 electrons, and the two across it 1.30 each on average. These counts move charge from anions to cations, so they compare only between sites with like neighbours, and to about 0.03 electron. In our tests such counts followed large changes of a gradient, but not always those of about 10%.", "The gradient at Pd1 and Pd2 is what is left of large parts that cancel. In our repeats of gradients over 0.3 × 10²¹ V/m² that passed our other checks, our DFT code's and VASP's sizes differed by over a quarter at 3 of 36 sites of Pd and 12 of 55 of Pt.", "At Sr, Ti, Pd1 and Pd2, a coarser mesh of k-points may change the gradient by up to a quarter, or by 0.04 × 10²¹ V/m² where it is small.", "Where the asymmetry is near 1, Vzz's sign and axis say little.", "The remaining notes are on the crystal's structure and ground state.", "The magnetic order is undecided, since the lowest states are too close to rank with confidence."]}, "run_times": {"this_property": ["Our DFT code, r²SCAN single point with electric field gradients, 2 runs (20 atoms, spin-polarised): 2.8 min (256 k-points) and 5.0 min (392 k-points) on 16 vCPUs (AMD EPYC).", "Our DFT code, r²SCAN single point (20 atoms, 256 k-points, spin-polarised): 4.6 min on 16 vCPUs (AMD EPYC).", "Together these used 3.3 vCPU-hours."]}}